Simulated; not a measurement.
{"formula": "Mn2BrCl4", "space_group": "Fdd2", "property": "electric field gradients and quadrupole couplings", "method": {"name": "r²SCAN+U+rVV10 (U = 1.7 eV on Mn)", "program": "dft", "known_error": "In our tests on 74 crystals, none a known magnet or with a U, 83 quadrupole couplings lay typically 10% from the measured ones, but small ones can be far off, and in four salts with nearly degenerate d orbitals Fe's Mössbauer splittings were mostly 1.6 to 3 times too large."}, "notes": ["The gradients are for atoms at rest. Vzz is the tensor's principal value of largest size. A coupling is the size of eQVzz/h, for the isotope's tabulated quadrupole moment Q (Stone, IAEA, INDC(NDS)-0833, 2021). A site's number counts its element's sites in the structure's order.", "The gradients are those of the magnetic state, whose order, uneven filling of the orbitals or slight distortion can give a site a gradient or an asymmetry that the structure's symmetry forbids. Where it makes a site's atoms differ, the largest is given. An NQR line leaves out the hyperfine field of that order, which would split it.", "The remaining notes are on the crystal's structure and ground state.", "r²SCAN+U+rVV10 can choose the wrong magnetic order, or give one to a crystal that really has none."], "caution": "Some of these results are doubtful; see the notes after them.", "structure": {"cell": {"a": 12.386, "b": 16.221, "c": 6.694}, "sites": [["Mn", "16b", 0.1292, 0.0782, 0], ["Br", "8a", 0, 0, 0.2214], ["Cl", "16b", 0.0417, 0.104, 0.6814], ["Cl", "16b", 0.0415, 0.2, 0.139]], "relaxed_in": "r²SCAN+U+rVV10 (U = 1.7 eV on Mn)", "starting_structure": "a calculated one from the Alexandria database"}, "values": {"sites": {"Mn": {"Vzz_1e21_V_per_m2": -2.49, "asymmetry": 0.48, "isotope": "55Mn", "quadrupole_coupling_size_MHz": 19.8, "highest_NQR_line_MHz": 5.72}, "Br": {"Vzz_1e21_V_per_m2": -29.5, "asymmetry": 0.53, "isotope": "79Br", "quadrupole_coupling_size_MHz": 220, "highest_NQR_line_MHz": 115}, "Cl1": {"Vzz_1e21_V_per_m2": -10.4, "asymmetry": 0.8, "Vzz_axis": "at 89° to its shortest bond (to Mn)", "isotope": "35Cl", "quadrupole_coupling_size_MHz": 20.6, "highest_NQR_line_MHz": 11.3}, "Cl2": {"Vzz_1e21_V_per_m2": 16.8, "asymmetry": 0.38, "Vzz_axis": "at 25° to its shortest bond (to Mn)", "isotope": "35Cl", "quadrupole_coupling_size_MHz": 33.2, "highest_NQR_line_MHz": 17.0}}}, "ground_state": {"method": "r²SCAN+U+rVV10", "program": "dft", "energy_above_hull_meV_per_atom": 126, "magnetic_order": "antiferromagnetic"}, "notes_on_the_results": {"notes": ["By Löwdin's projections, Cl1's p orbital along the axis of Vzz holds 1.95 electrons, and the two across it 1.81 each on average; Cl2's p orbital along the axis of Vzz holds 1.68 electrons, and the two across it 1.93 each on average. These counts move charge from anions to cations, so they compare only between sites with like neighbours, and to about 0.03 electron. In our tests such counts followed large changes of a gradient, but not always those of about 10%.", "At Mn and Br, a coarser mesh of k-points may change the gradient by up to a quarter, or by 0.04 × 10²¹ V/m² where it is small.", "Where the asymmetry is near 1, Vzz's sign and axis say little.", "The remaining notes are on the crystal's structure and ground state.", "The electrons with a U may settle in several states, and this is the lowest that a search found in this cell.", "The crystal comes out as a metal with its U, which suits insulators: a U favours moments, and an order of charges or orbitals that would open a gap can be missed."]}, "run_times": {"this_property": ["r²SCAN+U+rVV10 single point with electric field gradients, 2 runs (14 atoms, spin-polarised): 91 s (675 k-points) and 1.8 min (256 k-points) on 16 vCPUs.", "r²SCAN+U+rVV10 single point (14 atoms, 256 k-points, spin-polarised): 2.4 min on 16 vCPUs (Intel Xeon).", "Together these used 93 vCPU-minutes."]}}